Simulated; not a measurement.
{"material": "AlSb/CdS₀.₆₂₅Te₀.₃₇₅ on GaSb(110)", "family": "junctions between semiconductors of different families", "design": {"substrate": "GaSb", "face": "110", "first": "AlSb", "second": "CdS0.625Te0.375"}, "junction": "AlSb/CdS₀.₆₂₅Te₀.₃₇₅ on GaSb(110)", "substrate": "GaSb", "face": "110", "method": "VASP. Each layer is strained to the substrate's lattice and relaxed in r²SCAN+rVV10. Its band edges are HSE06's, plus the shift that spin–orbit coupling gives the valence edge in r²SCAN. A superlattice of the two, relaxed in r²SCAN, lines them up. An alloy's conduction edge is the centre of its lowest unfolded valley. Its valence edge comes from the centre of its cell's three top levels, split again by the standard three-band formula, with its parents' calculated splitting under this strain and the cell's own strength of spin–orbit coupling.", "check_against_measurements": {"summary": "Against 14 measured junctions between families, the barrier for holes missed by 0.38 eV on average and by up to 0.75. Ten have germanium or its tin alloy as one side, six of them from one laboratory, and all ten steps came out too large in size. Only two join a III–V to a II–VI, and both came out about 0.2 eV too small. The other two, with silicon and copper chloride, came out 0.6 eV too small, and silicon-rich layers were left out of these rules after that was seen. Ten were measured on (001), where the offset depends on the interface's make-up, and all were calculated on (110). Barriers for electrons missed by 0.34 on average, their changes were no better than predicting none, and the gaps weren't scored.", "properties": {"barrier for holes": {"bar": "missed, with values 0.38 eV off on average against a bar of 0.34, though its error in a change is 0.17 where predicting no change has 0.49", "least_change_taken_as_resolved": "0.65 eV"}}, "failed": {"barrier for electrons": "an error in a change of 0.34 eV, against a bar of 0.17 and 0.33 for predicting no change"}}, "limits": "The atoms are at rest and the interfaces abrupt. Each layer is taken as coherent and uniform, whether or not it could be grown so. This method's gaps are mostly too small, by up to about 0.3 eV in cubic III–V compounds, 0.5 in cubic II–VI ones and 0.9 in ZnO, so it can close a narrow gap that is really open. Real interfaces between families mix and dope each other, which is left out. Against the centre of the top levels in cells of 256 atoms, in r²SCAN without spin–orbit coupling, an alloy's valence edge was mostly within 0.04 eV, but up to 0.12 too low in alloys of very unlike anions, whose highest, partly localised level lay up to 0.18 above it. The small cell also mixes the valleys, so the conduction edge can lie 0.3 eV above the cell's lowest level, and is then uncertain by about 0.1.", "definition": "A barrier is the step in energy that a carrier meets in passing from the first layer into the second, as the mean of the superlattice's two interfaces. For electrons it is the second layer's conduction edge less the first's, and for holes the first layer's valence edge less the second's.", "barriers_eV": {"HSE06": {"electrons": -1.109, "holes": 0.932}, "HSE06 with spin–orbit coupling": {"electrons": -1.109, "holes": 0.961}}, "alignment_as_calculated": "of type II, with electrons in the second layer and holes in the first, whose edges lie 0.32 eV apart (within the method's error of touching)", "first_layer": {"material": "AlSb", "cell": "four atoms", "unstrained_a_by_Vegards_law_A": 6.165, "mean_strain_in_plane_percent": -0.91, "strain_along_growth_axis_percent": 0.58, "mean_tensile_stress_in_plane_GPa": -1.1, "mean_bond_lengths_A": {"Al–Sb": 2.659}, "band_gap_eV": {"HSE06": 1.627, "HSE06 with spin–orbit coupling": 1.433}, "HSE06_valleys_above_conduction_edge_eV": {"X": [0.08, 0.08, -0.0], "Δ": [0.07, 0.07, 0.0], "L": [0.34, 0.34, 0.2, 0.2], "Γ": [0.64]}, "r2SCAN_splitting_of_top_two_valence_bands_eV": 0.077, "structure_before_relaxing": {"cell_A": [[4.32, 0.0, 0.0], [0.0, 6.109, 0.0], [0.0, 0.0, 4.383]], "symbols": ["Al", "Sb", "Al", "Sb"], "positions_A": [[0.0, 0.0, 1.096], [0.0, 1.527, 3.287], [2.16, 3.054, 3.287], [2.16, 4.582, 1.096]]}, "structure_after_relaxing": {"cell_A": [[4.32, 0.0, 0.0], [0.0, 6.109, 0.0], [0.0, 0.0, 4.385]], "symbols": ["Al", "Sb", "Al", "Sb"], "positions_A": [[-0.0, 0.007, 1.096], [0.0, 1.52, 3.288], [2.16, 3.062, 3.288], [2.16, 4.575, 1.096]]}}, "second_layer": {"material": "CdS0.625Te0.375", "cell": "one special quasirandom structure of 32 atoms", "unstrained_a_by_Vegards_law_A": 6.112, "mean_strain_in_plane_percent": -0.05, "strain_along_growth_axis_percent": -0.08, "mean_tensile_stress_in_plane_GPa": 0.1, "mean_bond_lengths_A": {"Cd–S": 2.565, "Cd–Te": 2.796}, "band_gap_eV": {"HSE06": 1.45, "HSE06 with spin–orbit coupling": 1.285}, "HSE06_valleys_above_conduction_edge_eV": {"Γ": [0.0], "L": [1.62, 1.62, 1.64, 1.64], "X": [2.15, 2.15, 2.08], "Δ": [2.26, 2.26, 2.21]}, "splitting_of_top_two_valence_bands_from_its_parents_under_this_strain_eV": 0.003, "small_cells_own_highest_level_above_the_valence_edge_eV": 0.145, "structure_before_relaxing": {"cell_A": [[8.639, 0.0, 0.0], [0.0, 12.218, 0.0], [0.0, 0.0, 8.646]], "symbols": ["Cd", "S", "Cd", "S", "Cd", "S", "Cd", "S", "Cd", "S", "Cd", "S", "Cd", "S", "Cd", "Te", "Cd", "S", "Cd", "S", "Cd", "S", "Cd", "Te", "Cd", "Te", "Cd", "Te", "Cd", "Te", "Cd", "Te"], "positions_A": [[0.0, 0.0, 1.081], [0.0, 1.527, 3.242], [2.16, 3.054, 3.242], [2.16, 4.582, 1.081], [0.0, 0.0, 5.404], [0.0, 1.527, 7.565], [2.16, 3.054, 7.565], [2.16, 4.582, 5.404], [0.0, 6.109, 1.081], [0.0, 7.636, 3.242], [2.16, 9.164, 3.242], [2.16, 10.691, 1.081], [0.0, 6.109, 5.404], [0.0, 7.636, 7.565], [2.16, 9.164, 7.565], [2.16, 10.691, 5.404], [4.32, 0.0, 1.081], [4.32, 1.527, 3.242], [6.48, 3.054, 3.242], [6.48, 4.582, 1.081], [4.32, 0.0, 5.404], [4.32, 1.527, 7.565], [6.48, 3.054, 7.565], [6.48, 4.582, 5.404], [4.32, 6.109, 1.081], [4.32, 7.636, 3.242], [6.48, 9.164, 3.242], [6.48, 10.691, 1.081], [4.32, 6.109, 5.404], [4.32, 7.636, 7.565], [6.48, 9.164, 7.565], [6.48, 10.691, 5.404]]}, "structure_after_relaxing": {"cell_A": [[8.639, 0.0, 0.0], [0.0, 12.218, 0.0], [0.0, 0.0, 8.637]], "symbols": ["Cd", "S", "Cd", "S", "Cd", "S", "Cd", "S", "Cd", "S", "Cd", "S", "Cd", "S", "Cd", "Te", "Cd", "S", "Cd", "S", "Cd", "S", "Cd", "Te", "Cd", "Te", "Cd", "Te", "Cd", "Te", "Cd", "Te"], "positions_A": [[0.148, 0.179, 1.08], [0.052, 1.63, 3.179], [2.144, 3.096, 3.227], [2.1, 4.489, 1.08], [0.004, 0.372, 5.398], [0.052, 1.63, 7.618], [2.144, 3.096, 7.57], [2.067, 4.463, 5.398], [0.019, 6.016, 1.08], [0.074, 7.523, 3.185], [2.008, 9.211, 3.075], [2.114, 10.792, 1.08], [0.156, 6.188, 5.398], [0.074, 7.523, 7.611], [2.008, 9.211, 7.722], [2.118, 10.78, 5.398], [4.157, 0.115, 1.08], [4.261, 1.626, 3.178], [6.485, 2.921, 3.081], [6.558, 4.491, 1.08], [4.307, 0.303, 5.398], [4.262, 1.626, 7.618], [6.485, 2.921, 7.716], [6.541, 4.489, 5.398], [4.331, 5.727, 1.08], [4.269, 7.557, 3.181], [6.652, 9.018, 3.24], [6.509, 10.787, 1.08], [4.137, 5.903, 5.398], [4.269, 7.557, 7.616], [6.652, 9.018, 7.557], [6.515, 10.793, 5.398]]}}, "superlattice_before_relaxing": {"cell_A": [[8.639, 0.0, 0.0], [0.0, 12.218, 0.0], [0.0, 0.0, 34.813]], "symbols": ["Al", "Sb", "Al", "Sb", "Al", "Sb", "Al", "Sb", "Al", "Sb", "Al", "Sb", "Al", "Sb", "Al", "Sb", "Al", "Sb", "Al", "Sb", "Al", "Sb", "Al", "Sb", "Al", "Sb", "Al", "Sb", "Al", "Sb", "Al", "Sb", "Al", "Sb", "Al", "Sb", "Al", "Sb", "Al", "Sb", "Al", "Sb", "Al", "Sb", "Al", "Sb", "Al", "Sb", "Al", "Sb", "Al", "Sb", "Al", "Sb", "Al", "Sb", "Al", "Sb", "Al", "Sb", "Al", "Sb", "Al", "Sb", "Cd", "S", "Cd", "S", "Cd", "S", "Cd", "S", "Cd", "S", "Cd", "S", "Cd", "S", "Cd", "Te", "Cd", "S", "Cd", "S", "Cd", "S", "Cd", "Te", "Cd", "Te", "Cd", "Te", "Cd", "Te", "Cd", "Te", "Cd", "S", "Cd", "S", "Cd", "S", "Cd", "S", "Cd", "S", "Cd", "S", "Cd", "S", "Cd", "Te", "Cd", "S", "Cd", "S", "Cd", "S", "Cd", "Te", "Cd", "Te", "Cd", "Te", "Cd", "Te", "Cd", "Te"], "positions_A": [[0.0, 0.007, 1.096], [0.0, 1.52, 3.288], [2.16, 3.062, 3.288], [2.16, 4.575, 1.096], [0.0, 0.007, 5.481], [0.0, 1.52, 7.673], [2.16, 3.062, 7.673], [2.16, 4.575, 5.481], [0.0, 0.007, 9.865], [0.0, 1.52, 12.058], [2.16, 3.062, 12.058], [2.16, 4.575, 9.865], [0.0, 0.007, 14.25], [0.0, 1.52, 16.442], [2.16, 3.062, 16.442], [2.16, 4.575, 14.25], [0.0, 6.116, 1.096], [0.0, 7.629, 3.288], [2.16, 9.171, 3.288], [2.16, 10.684, 1.096], [0.0, 6.116, 5.481], [0.0, 7.629, 7.673], [2.16, 9.171, 7.673], [2.16, 10.684, 5.481], [0.0, 6.116, 9.865], [0.0, 7.629, 12.058], [2.16, 9.171, 12.058], [2.16, 10.684, 9.865], [0.0, 6.116, 14.25], [0.0, 7.629, 16.442], [2.16, 9.171, 16.442], [2.16, 10.684, 14.25], [4.32, 0.007, 1.096], [4.32, 1.52, 3.288], [6.48, 3.062, 3.288], [6.48, 4.575, 1.096], [4.32, 0.007, 5.481], [4.32, 1.52, 7.673], [6.48, 3.062, 7.673], [6.48, 4.575, 5.481], [4.32, 0.007, 9.865], [4.32, 1.52, 12.058], [6.48, 3.062, 12.058], [6.48, 4.575, 9.865], [4.32, 0.007, 14.25], [4.32, 1.52, 16.442], [6.48, 3.062, 16.442], [6.48, 4.575, 14.25], [4.32, 6.116, 1.096], [4.32, 7.629, 3.288], [6.48, 9.171, 3.288], [6.48, 10.684, 1.096], [4.32, 6.116, 5.481], [4.32, 7.629, 7.673], [6.48, 9.171, 7.673], [6.48, 10.684, 5.481], [4.32, 6.116, 9.865], [4.32, 7.629, 12.058], [6.48, 9.171, 12.058], [6.48, 10.684, 9.865], [4.32, 6.116, 14.25], [4.32, 7.629, 16.442], [6.48, 9.171, 16.442], [6.48, 10.684, 14.25], [0.148, 0.179, 18.618], [0.052, 1.63, 20.717], [2.144, 3.096, 20.766], [2.1, 4.489, 18.618], [0.004, 0.372, 22.937], [0.052, 1.63, 25.156], [2.144, 3.096, 25.108], [2.067, 4.463, 22.937], [0.019, 6.016, 18.618], [0.074, 7.523, 20.724], [2.008, 9.211, 20.614], [2.114, 10.792, 18.618], [0.156, 6.188, 22.937], [0.074, 7.523, 25.15], [2.008, 9.211, 25.26], [2.118, 10.78, 22.937], [4.157, 0.115, 18.618], [4.261, 1.626, 20.717], [6.485, 2.921, 20.619], [6.558, 4.491, 18.618], [4.307, 0.303, 22.937], [4.262, 1.626, 25.157], [6.485, 2.921, 25.255], [6.541, 4.489, 22.937], [4.331, 5.727, 18.618], [4.269, 7.557, 20.719], [6.652, 9.018, 20.778], [6.509, 10.787, 18.618], [4.137, 5.903, 22.937], [4.269, 7.557, 25.154], [6.652, 9.018, 25.096], [6.515, 10.793, 22.937], [0.148, 0.179, 27.255], [0.052, 1.63, 29.354], [2.144, 3.096, 29.403], [2.1, 4.489, 27.255], [0.004, 0.372, 31.574], [0.052, 1.63, 33.794], [2.144, 3.096, 33.745], [2.067, 4.463, 31.574], [0.019, 6.016, 27.255], [0.074, 7.523, 29.361], [2.008, 9.211, 29.251], [2.114, 10.792, 27.255], [0.156, 6.188, 31.574], [0.074, 7.523, 33.787], [2.008, 9.211, 33.897], [2.118, 10.78, 31.574], [4.157, 0.115, 27.255], [4.261, 1.626, 29.354], [6.485, 2.921, 29.256], [6.558, 4.491, 27.255], [4.307, 0.303, 31.574], [4.262, 1.626, 33.794], [6.485, 2.921, 33.892], [6.541, 4.489, 31.574], [4.331, 5.727, 27.255], [4.269, 7.557, 29.356], [6.652, 9.018, 29.415], [6.509, 10.787, 27.256], [4.137, 5.903, 31.574], [4.269, 7.557, 33.792], [6.652, 9.018, 33.733], [6.515, 10.793, 31.574]]}, "superlattice_after_relaxing": {"cell_A": [[8.639, 0.0, 0.0], [0.0, 12.218, 0.0], [0.0, 0.0, 34.813]], "symbols": ["Al", "Sb", "Al", "Sb", "Al", "Sb", "Al", "Sb", "Al", "Sb", "Al", "Sb", "Al", "Sb", "Al", "Sb", "Al", "Sb", "Al", "Sb", "Al", "Sb", "Al", "Sb", "Al", "Sb", "Al", "Sb", "Al", "Sb", "Al", "Sb", "Al", "Sb", "Al", "Sb", "Al", "Sb", "Al", "Sb", "Al", "Sb", "Al", "Sb", "Al", "Sb", "Al", "Sb", "Al", "Sb", "Al", "Sb", "Al", "Sb", "Al", "Sb", "Al", "Sb", "Al", "Sb", "Al", "Sb", "Al", "Sb", "Cd", "S", "Cd", "S", "Cd", "S", "Cd", "S", "Cd", "S", "Cd", "S", "Cd", "S", "Cd", "Te", "Cd", "S", "Cd", "S", "Cd", "S", "Cd", "Te", "Cd", "Te", "Cd", "Te", "Cd", "Te", "Cd", "Te", "Cd", "S", "Cd", "S", "Cd", "S", "Cd", "S", "Cd", "S", "Cd", "S", "Cd", "S", "Cd", "Te", "Cd", "S", "Cd", "S", "Cd", "S", "Cd", "Te", "Cd", "Te", "Cd", "Te", "Cd", "Te", "Cd", "Te"], "positions_A": [[0.011, 0.219, 1.04], [-0.001, 1.698, 3.276], [2.151, 3.234, 3.353], [2.136, 4.715, 1.165], [0.002, 0.184, 5.471], [0.003, 1.714, 7.658], [2.16, 3.258, 7.705], [2.163, 4.776, 5.516], [0.002, 0.204, 9.85], [-0.003, 1.705, 12.046], [2.16, 3.237, 12.106], [2.159, 4.755, 9.908], [0.009, 0.196, 14.232], [0.02, 1.716, 16.397], [2.151, 3.249, 16.513], [2.165, 4.76, 14.299], [0.012, 6.279, 1.002], [-0.001, 7.831, 3.205], [2.153, 9.385, 3.338], [2.144, 10.903, 1.166], [0.001, 6.317, 5.43], [0.004, 7.813, 7.65], [2.16, 9.36, 7.725], [2.165, 10.872, 5.537], [0.003, 6.303, 9.853], [-0.001, 7.823, 12.045], [2.161, 9.363, 12.111], [2.159, 10.879, 9.913], [0.013, 6.303, 14.23], [0.028, 7.762, 16.446], [2.153, 9.347, 16.536], [2.163, 10.866, 14.329], [4.307, 0.187, 0.971], [4.325, 1.705, 3.21], [6.493, 3.245, 3.385], [6.514, 4.729, 1.208], [4.321, 0.203, 5.435], [4.319, 1.713, 7.647], [6.482, 3.252, 7.726], [6.479, 4.778, 5.548], [4.321, 0.202, 9.849], [4.324, 1.702, 12.056], [6.481, 3.252, 12.124], [6.483, 4.758, 9.921], [4.313, 0.21, 14.263], [4.303, 1.719, 16.453], [6.492, 3.213, 16.51], [6.475, 4.773, 14.325], [4.318, 6.174, 1.237], [4.324, 7.848, 3.302], [6.489, 9.397, 3.328], [6.495, 10.917, 1.157], [4.321, 6.322, 5.488], [4.318, 7.819, 7.682], [6.482, 9.352, 7.707], [6.478, 10.873, 5.529], [4.32, 6.293, 9.854], [4.323, 7.83, 12.014], [6.481, 9.371, 12.071], [6.483, 10.881, 9.881], [4.308, 6.314, 14.18], [4.287, 7.779, 16.367], [6.483, 9.235, 16.368], [6.479, 10.878, 14.272], [0.146, 0.018, 18.555], [0.053, 1.448, 20.693], [2.15, 2.919, 20.685], [2.136, 4.388, 18.516], [0.002, 0.19, 22.921], [0.049, 1.421, 25.157], [2.142, 2.895, 25.088], [2.065, 4.245, 22.901], [0.004, 5.952, 18.545], [0.082, 7.293, 20.774], [2.019, 8.957, 20.537], [2.14, 10.551, 18.505], [0.156, 5.971, 22.98], [0.068, 7.335, 25.161], [2.012, 9.025, 25.178], [2.112, 10.582, 22.842], [4.16, 0.001, 18.618], [4.258, 1.448, 20.758], [6.476, 2.73, 20.494], [6.513, 4.376, 18.483], [4.303, 0.105, 22.961], [4.262, 1.424, 25.17], [6.486, 2.731, 25.2], [6.545, 4.267, 22.858], [4.33, 5.816, 18.302], [4.266, 7.3, 20.676], [6.645, 8.75, 20.749], [6.489, 10.587, 18.625], [4.141, 5.679, 22.925], [4.272, 7.357, 25.132], [6.647, 8.842, 25.05], [6.515, 10.594, 22.872], [0.133, -0.032, 27.267], [0.053, 1.435, 29.365], [2.146, 2.91, 29.383], [2.105, 4.3, 27.235], [-0.004, 0.175, 31.596], [0.025, 1.425, 33.89], [2.159, 2.965, 33.853], [2.068, 4.23, 31.588], [0.011, 5.817, 27.266], [0.075, 7.304, 29.391], [2.013, 8.992, 29.196], [2.109, 10.579, 27.204], [0.14, 5.941, 31.599], [0.03, 7.407, 33.797], [1.998, 9.111, 33.914], [2.102, 10.58, 31.506], [4.156, -0.098, 27.264], [4.26, 1.426, 29.355], [6.483, 2.722, 29.216], [6.55, 4.294, 27.217], [4.311, 0.06, 31.55], [4.29, 1.4, 33.819], [6.47, 2.844, 34.023], [6.543, 4.231, 31.571], [4.333, 5.565, 27.272], [4.262, 7.323, 29.434], [6.645, 8.795, 29.431], [6.502, 10.559, 27.258], [4.152, 5.656, 31.679], [4.312, 7.491, 33.79], [6.665, 9.07, 33.949], [6.527, 10.586, 31.583]]}, "run_times": ["r²SCAN+rVV10 relaxation of a strained layer in VASP, 2 runs (4 to 32 atoms): 119 to 2,304 s each on 16 vCPUs (AMD EPYC, Intel Xeon).", "r²SCAN and HSE06 levels of a strained layer in VASP, 2 runs (4 to 32 atoms): 63 to 2,302 s each on 16 vCPUs (AMD EPYC, Intel Xeon).", "r²SCAN levels of a strained layer, without and with spin–orbit coupling, in VASP, 2 runs (4 to 32 atoms): 42 to 1,123 s each on 16 vCPUs (Intel Xeon).", "r²SCAN relaxation of the superlattice in VASP (128 atoms): 4,584 s on 60 vCPUs (Intel Xeon)."]}